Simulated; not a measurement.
{"formula": "Bi8Se7", "space_group": "P-3m1", "property": "lattice thermal conductivity", "of": {"temperature_K": 300}, "method": {"name": "the phonons' Boltzmann equation with three-phonon, four-phonon and isotope scattering but none by electrons, and wave-like tunnelling between branches, on forces from r²SCAN+rVV10", "program": "The DFT code, phono3py 4.13 and FourPhonon 1.3, with our own scripts for the force constants", "known_error": "Our test against measurement left out runs that failed such a check."}, "notes": ["An element's sites are numbered in the order in which the structure lists them.", "The supercells' electrons are smeared by 0.2 eV, which weakens any anomaly that comes from the Fermi surface.", "Wavevectors q are in the reciprocal axes of the conventional cell.", "The vibrations are calculated without spin–orbit coupling, which can shift them with such heavy atoms."], "caution": "Some of these results are doubtful; see the notes after them.", "values": {"conductivity_W_per_m_K": null}, "structure": {"cell": {"a": 4.237, "c": 87.811}, "sites": [["Bi", "2c", 0, 0, 0.0685], ["Bi", "2c", 0, 0, 0.1356], ["Bi", "2c", 0, 0, 0.3333], ["Bi", "2c", 0, 0, 0.4004], ["Bi", "2d", "1/3", "2/3", 0.0213], ["Bi", "2d", "1/3", "2/3", 0.0883], ["Bi", "2d", "1/3", "2/3", 0.2861], ["Bi", "2d", "1/3", "2/3", 0.3532], ["Bi", "2d", "1/3", "2/3", 0.4901], ["Bi", "2d", "1/3", "2/3", 0.5571], ["Bi", "2d", "1/3", "2/3", 0.7567], ["Bi", "2d", "1/3", "2/3", 0.8216], ["Se", "1a", 0, 0, 0], ["Se", "2c", 0, 0, 0.1954], ["Se", "2c", 0, 0, 0.265], ["Se", "2c", 0, 0, 0.4603], ["Se", "2d", "1/3", "2/3", 0.1567], ["Se", "2d", "1/3", "2/3", 0.2263], ["Se", "2d", "1/3", "2/3", 0.4217], ["Se", "2d", "1/3", "2/3", 0.6169], ["Se", "2d", "1/3", "2/3", 0.6964], ["Se", "2d", "1/3", "2/3", 0.8819], ["Se", "2d", "1/3", "2/3", 0.9614]], "relaxed_in": "r²SCAN+rVV10", "starting_structure": "a calculated one from the Materials Project"}, "ground_state": {"method": "r²SCAN+rVV10", "program": "dft", "energy_above_hull_meV_per_atom": 6, "magnetic_order": "none"}, "notes_on_the_results": {"notes": ["The conductivity isn't settled, since the mesh of phonons is too coarse for it.", "The solution itself came to 1.64 W/(m K), as a mean over directions. That and the figures below may be far off, and count as no values. The force constants were fitted to the forces in 32 randomly displaced supercells, without the long-range forces of Born charges, which need a gap.", "By direction, the solution came to 1.87 W/(m K) in the plane of a and b, and 1.17 along c. These values by direction aren't settled, since the mesh of phonons is too coarse for them.", "In r²SCAN+rVV10 the crystal has no gap, or one of under 0.1 eV. Heat that electrons carry, which is most of a good metal's, is left out, and so is their scattering of phonons. In our test, InAs, InSb and black phosphorus, whose calculated gaps are under 0.1 eV, came within 13% of their measured conductivities. Cu, TiC and θ-TaN came within 15% of the lattice's part in published calculations that have that scattering, but W was 4 times as high. Al was about 2 to 3.5 times as high as published even without it. TiN, HfN, TaC and NbC, which were checked for their high values, were 4 to 9 times as high as published lattice parts.", "The heat capacity is 1.34 MJ/(m³ K). In displacements as large as classical thermal motion's, the cubic forces are 21% of the harmonic ones. The strongest bonds set that figure, which says little of a loosely held atom. Over all the modes, most of which carry little heat, the phonons' widths are on average 3.5% of their frequencies. Four-phonon collisions make 8% of the scattering of those that carry the heat.", "Half of the heat is carried by phonons below 29 cm⁻¹, and nine tenths below 63, in a spectrum that reaches 171. Half is carried by free paths of over 16 nm, in modes that hold 2.9% of the heat capacity. Half is carried by phonons that are faster than 1.2 km/s, and half by those that live longer than 14 ps. These medians follow whichever modes still carry the heat, so more scattering can raise them.", "By frequency, in steps of 20 cm⁻¹ from zero, the shares of the heat are 24, 45, 17, 7, 2 and 3%, with 2% above 120. By branch, counted from the lowest at each wavevector, the first 6 carry 3, 3, 3, 4, 4 and 10%, and the other 129 together 72%.", "These are the 8 modes with the largest shares of the heat on this mesh of 75 wavevectors, each with its number of equivalent wavevectors, its frequency, speed and lifetime, and their joint share: branch 6 at q = (0, 0, 1/3), ×2, 5 cm⁻¹, 2.1 km/s, 200 ps, 6.6%; branch 4 at q = (0, 0, 1/3), ×2, 4 cm⁻¹, 1.6 km/s, 190 ps, 3.4%; branch 5 at q = (0, 0, 1/3), ×2, 4 cm⁻¹, 1.6 km/s, 190 ps, 3.4%; branch 3 at q = (0, 0, 1/3), ×2, 3 cm⁻¹, 2.1 km/s, 980 ps, 2.5%; branch 13 at q = (0, 1/5, 1/3), ×6, 28 cm⁻¹, 1.4 km/s, 12 ps, 2.5%; branch 16 at q = (1/5, 0, 1/3), ×6, 29 cm⁻¹, 1.5 km/s, 9.9 ps, 2.3%; branch 15 at q = (1/5, 0, 0), ×6, 28 cm⁻¹, 1.2 km/s, 13 ps, 1.9%; branch 15 at q = (1/5, 0, 1/3), ×6, 29 cm⁻¹, 1.3 km/s, 11 ps, 1.8%. The modes nearest Γ also stand for the longer waves that the mesh misses, so their shares, and those of the lowest frequencies, depend on the mesh.", "It would be 10% higher without four-phonon scattering, 1% higher with one isotope of each element, and 6% lower by relaxation times, which treat every collision as resisting the flow. Tunnelling between modes gives 18% of it, or 0.30 W/(m K), which is left out of the shares of the heat above. Our own correction for the longest sound waves, which phono3py's mesh samples poorly, has taken 20% off the conductivity. In grains of 100 nm, whose walls scatter every phonon, it is 1.22 W/(m K), or 74% as much. That includes 0.20 W/(m K) of tunnelling, which was calculated again with the walls' scattering added to the modes' widths. Of the heat in those grains, tunnelling aside, half is carried below 31 cm⁻¹ and nine tenths below 79, and the lowest three branches carry 10%. Tunnelling isn't calculated again for the mean values without four-phonon scattering and with one isotope of each element, but is held at 0.30 W/(m K).", "By the fitted force constants, the lowest optical mode at Γ is 6 cm⁻¹, moving the atoms mostly perpendicular to c, with 78% of its kinetic energy on Bi (13% on Bi5 and 11% on Bi9) and 22% on Se; and the lowest mode of the waves that double the cell, at A, is 3 cm⁻¹, moving the atoms mostly perpendicular to c, with 76% of its kinetic energy on Bi (12% on Bi9 and 12% on Bi10) and 24% on Se. Under 40 cm⁻¹ the fit can be off by tens of cm⁻¹, and can hide a weak instability. A mode can be low because its atoms are heavy, so these shares needn't show which atom is held most loosely.", "In its harmonic spectrum, by frozen waves, a mode at Γ or on the zone's boundary is too soft, beside the calculation's noise, to be sure of its frequency or that it's real.", "The remaining notes are on the crystal's structure and ground state.", "The ground state's bands, in r²SCAN+rVV10, touch or overlap only slightly, and that functional can close a real gap."]}, "run_times": {"this_property": ["Drawing of randomly displaced supercells: 4 s on 4 vCPUs (AMD EPYC).", "r²SCAN+rVV10 single point, 34 runs: from 3.4 min (180 atoms, 9 k-points) to 15 min (225 atoms, 12 k-points) on 16 vCPUs, summing to 3.5 h.", "r²SCAN+rVV10 single point, 2 runs (225 atoms, 16 k-points): 6.2 to 8.6 min each on 32 vCPUs (Intel Xeon).", "phono3py and FourPhonon, phonon Boltzmann transport with three-phonon scattering and randomly sampled four-phonon processes, after a fit of force constants to given forces (45 atoms, 75 three-phonon q-points): 36 min on 16 vCPUs (AMD EPYC).", "Together these used 73 vCPU-hours."]}}